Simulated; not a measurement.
{"formula": "TaNbRh2Sn2", "space_group": "Pm", "property": "effective masses", "method": {"name": "r²SCAN without spin–orbit coupling or phonons, as the bare bands' conductivity masses, averaged over each edge's carriers at 300 K", "program": "The DFT code and BoltzTraP2 26.3.1", "known_error": "We have no test on the edges of a gap that may lie between d levels, whose masses depend strongly on the functional."}, "notes": ["A carrier's mass is the harmonic mean over directions.", "The distance to the next band is the least at one k-point, among the states within 0.1 eV of the edge.", "Spin–orbit coupling on its heavy atoms can change the masses markedly.", "Coordinates of k are in the reciprocal axes of the conventional cell.", "The remaining notes are on the crystal's structure and ground state.", "In an intermetallic compound, boride, carbide or silicide of a transition metal, the gap in r²SCAN can be too wide as well as too narrow."], "structure": {"cell": {"a": 8.712, "b": 4.356, "c": 13.07, "beta": 109.47}, "sites": [["Ta", "1a", 0, 0, 0], ["Ta", "1a", 0.2499, 0, 0.4999], ["Ta", "1a", 0.5001, 0, 0.0001], ["Ta", "1b", 0.125, 0.5, 0.7499], ["Nb", "1a", 0.7501, 0, 0.5002], ["Nb", "1b", 0.375, 0.5, 0.2501], ["Nb", "1b", 0.6252, 0.5, 0.7502], ["Nb", "1b", 0.8751, 0.5, 0.25], ["Rh", "1a", 0.1876, 0, 0.875], ["Rh", "1a", 0.4368, 0, 0.3755], ["Rh", "1a", 0.6879, 0, 0.8758], ["Rh", "1a", 0.9386, 0, 0.3754], ["Rh", "1b", 0.0622, 0.5, 0.1242], ["Rh", "1b", 0.3115, 0.5, 0.6248], ["Rh", "1b", 0.562, 0.5, 0.1242], ["Rh", "1b", 0.8138, 0.5, 0.6256], ["Sn", "1a", 0.1249, 0, 0.2497], ["Sn", "1a", 0.3751, 0, 0.75], ["Sn", "1a", 0.625, 0, 0.25], ["Sn", "1a", 0.8752, 0, 0.7504], ["Sn", "1b", 0.2499, 0.5, 0.9997], ["Sn", "1b", 0.5002, 0.5, 0.5004], ["Sn", "1b", 0.75, 0.5, 1.0001], ["Sn", "1b", 1.0001, 0.5, 0.5001]], "relaxed_in": "r²SCAN", "starting_structure": "a calculated one from the Open Quantum Materials Database"}, "values": {"electron_mass_mₑ": 0.31, "electron_masses_by_direction_mₑ": {"normal to the ab plane": 0.25, "along b": 0.35, "along a": 0.35}, "electron_density_of_states_mass_mₑ": 0.39, "effective_density_of_conduction_states_at_300_K_per_cm3": 6.1e+18, "conduction_bottom_at": "zone-boundary point k = (0, 0.5, 0.5)", "distance_to_the_next_conduction_band_eV": 0.06, "hole_mass_mₑ": 0.88, "hole_masses_by_direction_mₑ": {"at 2° from a": 0.83, "along b": 0.84, "at 2° from the normal to the ab plane": 0.99}, "hole_density_of_states_mass_mₑ": 3.6, "effective_density_of_valence_states_at_300_K_per_cm3": 1.7e+20, "valence_top_at": "zone-boundary point k = (0, 0.5, 0.5)", "distance_to_the_next_valence_band_eV": 0.0}, "ground_state": {"method": "r²SCAN", "program": "dft", "energy_above_hull_meV_per_atom": 0, "magnetic_order": "none"}, "notes_on_the_results": {"notes": ["Two bands meet at the valence top, to within 5 meV."]}, "run_times": {"this_property": ["r²SCAN single point with band energies, 6 runs (24 atoms, 18 k-points): from 24 s (bands at 39 k-points) to 3.3 min (bands at 320 k-points) on 16 vCPUs (AMD EPYC), summing to 13 min.", "BoltzTraP2, band interpolation and Boltzmann transport (24 atoms, 19 bands, 793 irreducible k-points): 27 s on 4 vCPUs (AMD EPYC).", "Together these used 3.6 vCPU-hours."]}}